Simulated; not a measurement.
{"formula": "Zn2TeS", "space_group": "Cm", "property": "point defect", "of": {"defect": "Te vacancy", "site": ["Te", "2a", 0.4256, 0, 0.7915]}, "method": {"name": "r²SCAN supercell at one k-point, searched from several starting structures in PBEsol, corrected for its size, and set against HSE06's band edges", "program": "VASP 6.6.1, with our DFT code for the band edges and the permittivity, and pydefect 0.10.1 for the correction", "known_error": "Seven anion vacancies' levels were 0.6 eV from measured ones on average; formation energies were 0.5 eV off for Schottky and Frenkel pairs, nearly all in halides, and a like calculation of neutral oxygen vacancies was 0.8 eV off."}, "notes": ["The remaining notes are on the crystal's structure and ground state.", "The gap in r²SCAN is typically 20 to 30% too narrow, by our tests."], "caution": "Some of these results are doubtful; see the notes after them.", "values": {"host_band_gap_eV": 2.1, "stable_charges": [2, 0], "further_charges_may_be_stable": true, "transition_levels": [{"charges": "+2/0", "above_valence_band_eV": 0.89, "below_conduction_band_eV": 1.21}], "formation_energy_with_fermi_level_at_valence_band_top_eV": {"+2": 0.41, "0": 2.19}, "formation_energy_with_fermi_level_in_mid_gap_eV": 2.19, "growth_for_these_energies": {"favours_the_defect": "most", "chemical_potentials_from_elements_at_0_K_eV": {"Te": -1.14}, "in_equilibrium_with": ["the phases into which the crystal would decompose, in its place", "elemental Zn", "solid ZnTe from the Materials Project"]}, "opposite_growth": {"chemical_potentials_from_elements_at_0_K_eV": {"Te": 0.0}, "in_equilibrium_with": ["the phases into which the crystal would decompose, in its place", "elemental Te"], "adds_to_formation_energy_eV": 1.14}}, "structure": {"cell": {"a": 13.464, "b": 4.078, "c": 7.037, "beta": 100.39}, "sites": [["Zn", "2a", 0, 0, 0], ["Zn", "2a", 0.2278, 0, 0.748], ["Zn", "2a", 0.4718, 0, 0.4433], ["Zn", "2a", 0.7437, 0, 0.2031], ["Te", "2a", 0.4256, 0, 0.7915], ["Te", "2a", 0.6692, 0, 0.5256], ["S", "2a", 0.1784, 0, 0.0482], ["S", "2a", 0.921, 0, 0.275]], "relaxed_in": "r²SCAN", "starting_structure": "a calculated one from the Alexandria database"}, "ground_state": {"method": "r²SCAN", "program": "our DFT code", "energy_above_hull_meV_per_atom": 50, "magnetic_order": "none"}, "notes_on_the_results": {"notes": ["Charges from +2 to 0 were calculated, in a supercell of 48 atoms whose images lie 10.7 Å apart. There, at one mean-value k-point, away from Γ, VASP relaxed eight defect structures with PBEsol, and then, with r²SCAN, the best at each charge that the defect held. A relaxation stops, often at its first step in the second functional, once it is predicted to gain under 4 meV more in the first or 8 meV in the second, and that gain is counted. One that runs out of steps may have up to 50 meV left. The size correction (after Kumagai and Oba) uses a static permittivity of 9.8 to 10.2 by axis. Of two sites it is on the one that is lowest at a charge of +2, by 0.02 eV in PBEsol. Its other charges were started only there, and on another site its levels may differ.", "Aligned by the mean electrostatic potential, HSE06's valence-band top lies 0.29 eV below r²SCAN's, and its conduction-band bottom 0.19 eV above r²SCAN's, whose gap is 1.61 eV with the supercell's settings. These values leave out spin–orbit coupling, which narrows the ground state's gap by 0.10 eV. Unless it is said below, a deep level stays put while those edges move, so its depth changes by that edge's shift.", "The level (+2/0) takes more than one electron at once (negative U), and there the charge +1 lies 0.43 eV higher with its electron self-trapped (and its self-interaction taken out).", "At a charge of +2, its 4 nearest Zn (at first 2.60 to 2.63 Å away) move about 0.5 Å outwards. At a charge of 0, its 4 nearest Zn (at first 2.60 to 2.63 Å away) move by up to 0.5 Å outwards and 0.6 Å inwards.", "These energies put the crystal 50 meV per atom above its competing phases of other formulas, so it is taken as level with them, which narrows the chemical potentials' range or fixes them.", "The following capture's numbers are only for information, and aren't settled, since one of its two states is never stable. At a charge of +1 the defect can capture a hole from the valence-band top, which frees 1.32 eV. The atoms then move, by 7.1 amu^½ Å in mass-weighted distance, and give 0.99 eV to phonons, so the emission peaks at 0.33 eV. Of that relaxation, 0.11 eV is the correction for the cell's size, mostly for the ions' polarisation beyond it. The motion and its forces are only those within the cell. By the forces that set off that motion, the phonons' mean energy is 17 meV, and so the Huang–Rhys factor is 59. That makes the band 0.30 eV wide at half its height in the cold, and 0.54 eV at 300 K. The two states' parabolas cross 0.03 eV up, which is the classical barrier to capture without light. Any error in HSE06's gap passes into these energies. This capture is at the level (+2/+1), 1.32 eV above the valence-band top and 0.78 eV below the conduction-band bottom. That isn't among the levels above, since the state at a charge of +1 misses being stable by 0.43 eV where it comes nearest. In that state the electron traps itself. 39% of its orbital is on one Zn, with 10% on one Te and 16% in all on two S nearby. The Zn's 2 bonds to S, of 2.28 Å, lengthen by 0.14 Å, and its bond to Te, of 2.55 Å, lengthens by 0.14 Å. The Zn moves 0.78 Å relative to those neighbours.", "No run was made at a negative charge, since the search stops where PBEsol shows no level of the defect's own for more electrons, so such a state isn't ruled out.", "With the Fermi level at the conduction-band bottom, S on Te's site and a distant vacancy of S together cost 1.4 eV less, so there this vacancy may turn into such a pair. A separate search, for the crystal's doping limits, found this defect lower, with a formation energy at the valence-band top of 5.50 eV at a charge of −2, though perhaps on another site. So a stable charge or a level may be missing or wrong here.", "With the Fermi level at the valence-band top, the formation energy is 1.74 eV at a charge of +1. By these runs that charge is never stable.", "No growth is in equilibrium with so unstable a crystal. Its own atoms' chemical potentials are on average 0.05 eV higher than those that are used, and one element's may be many times that, which would shift the formation energies, but not the levels."]}, "run_times": {"this_property": ["Our DFT code, r²SCAN single point (8 atoms, 60 k-points): 5 s on 4 vCPUs (Intel Xeon 6975P-C).", "Our DFT code, HSE06 single point with band energies (8 atoms, 64 k-points, bands at 1 k-point): 79 s on 16 vCPUs (AMD EPYC).", "Our DFT code, r²SCAN single point with band energies (8 atoms, 96 k-points, bands at 4 k-points): 18 s on 4 vCPUs (Intel Xeon Platinum 8488C).", "Our DFT code, r²SCAN DFPT Γ-point phonons, permittivity and Born charges with their ground state (8 atoms, 80 k-points, 640-point k-mesh for the density and further k-points of its own for the field's response): 95 s on 16 vCPUs (AMD EPYC).", "pydefect, finite-size charge corrections, 13 runs: 2 to 3 s each on 4 vCPUs (AMD EPYC), summing to 31 s.", "Its runs, timed or not, include those on the perfect crystal, and any on an element, but not those behind its hull of competing phases."]}}